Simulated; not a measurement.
{"material": "Fm-3m ErSb(100) on P6₃/mmc PtSn(10-11)", "family": "joints between two conductors", "design": {"substrate": "PtSn", "film": "ErSb", "fit": 1}, "method": "One abrupt interface between two stoichiometric slabs in vacuum, at 0 K, with the film strained to the substrate. Indices are on the axes of each space group's standard setting. Each crystal was relaxed beforehand in r²SCAN+rVV10 in VASP. The learned potential PET-MAD ranked its faces and endings, and with D3 chose the arrangement, and but for magnetic metals and some other magnets set the film's thinning and inner displacements and each slab's far face, which DFT holds as they are. r²SCAN+rVV10 in our DFT code (PAW, 480 eV, dipole correction) relaxed up to 6 Å on each side of the interface, and the same atoms of each slab alone, for up to three pairs of endings. The values are those of the pair with the highest work of separation less the cost of its two cuts, which is the potential's less what the bare slabs gain in DFT.", "check_against_measurements": {"summary": "The works were compared with published values for 30 pairs. The 6 pairs of solid elements, whose values rest on estimated surface energies, were 0.27 J/m² off (root mean square), but the 24 of a metal on a carbide, nitride or boride, mostly measured as liquid drops and then raised by 28% (the median by which the solid metals' calculated surface energies exceed their liquids' measured surface tensions), were 1.3 J/m² too high on average, and their differences hardly beat predicting none (1.15 against 1.26 J/m²). The work functions of 41 faces, nearly all of elements, were 0.31 eV off, and 0.11 eV too low on average. Works between other compounds, and the distance, are unchecked. About a fifth of the library was added after this comparison: most of its magnets, ordered alloys and semimetals, every crystal of over 24 atoms, and those with Pr, Nd or a noble gas.", "properties": {"work of separation": {"bar": "missed, with an error in a change of 1.18 J/m², against a bar of 0.45 and 1.44 for predicting no change", "least_change_taken_as_resolved": "1.45 J/m²"}, "contact potential": {"bar": "missed, with an error in a change of 0.41 eV, against a bar of 0.30 and 0.82 for predicting no change", "least_change_taken_as_resolved": "0.45 eV"}}}, "known_limit": "Where our DFT code holds a lanthanide's 4f shell in the core, it uses pslibrary's PAW files with an added f projector. That projector was set by agreement with VASP, so a repeat in VASP isn't wholly independent.", "warnings": ["The 4f electrons of Er are held in the core, as for a trivalent atom, by pslibrary's PAW files with an added f projector that was set by agreement with VASP.", "Nothing tests how far the two crystals would react in time, or whether this interface could be grown. Other faces, endings or oxygen contents can give very different values."], "caution": "Some of these results are doubtful; see the notes after them.", "substrate": {"formula": "PtSn", "space_group": "P6_3/mmc", "lattice_lengths_A": [4.128, 4.128, 5.466], "face": "(10-11)", "cells_in_the_ending": 1, "outer_planes_before_relaxing": "Pt, PtSn at 1.4 Å, Sn at 1.7 Å, Pt at 3.0 Å", "on_the_relaxed_bare_face": "each element's outermost atom lies at a depth of 0.0 Å for Pt and 0.8 Å for Sn", "bare_work_function_eV": 4.9}, "film": {"formula": "ErSb", "space_group": "Fm-3m", "lattice_lengths_A": [6.12, 6.12, 6.12], "face": "(100)", "cells_in_the_ending": 1, "outer_planes_before_relaxing": "ErSb, ErSb at 3.1 Å", "on_the_relaxed_bare_face": "each element's outermost atom lies at a depth of 0.0 Å for Sb and 0.3 Å for Er", "note": "The lattice lengths are the unstrained crystal's, and the bare levels the strained film's.", "bare_work_function_eV": 4.13}, "fit": "3 cells of ErSb(100) on 2 of PtSn(10-11), with [011] along [1-210], in 53.9 Å² and 56 atoms; the film is strained by +0.6% and −4.6% in the plane and +0.5% along its normal", "values": {"work_of_separation_J_per_m2": 2.07, "shortest_distance_across_A": 2.68, "contact_potential_eV": -0.77}, "standard_errors": {}, "definitions": {"work_of_separation_J_per_m2": "The energy to part the interface into two relaxed slabs, with the film still strained.", "shortest_distance_across_A": "The shortest distance between an atom of the substrate and one of the film.", "contact_potential_eV": "The film's work function less the substrate's, on the bare faces that join."}, "search": ["the learned potential PET-MAD, with D3's dispersion, relaxed 32 placings of 2 pairs of endings, and has a work of separation of 2.14 J/m² for this one", "PtSn ends, before relaxing and in one cell of its face, in Pt, PtSn at 1.4 Å, Sn at 1.7 Å, Pt at 3.0 Å", "ErSb ends, before relaxing and in one cell of its face, in ErSb, ErSb at 3.1 Å", "the potential has no spin, and was given Y in place of Er"], "other_endings": ["in the same DFT with PtSn ending in PtSn, Sn at 0.5 Å, Pt at 1.7 Å, PtSn at 3.1 Å, which ranks 0.92 J/m² behind: contact potential −0.43 eV and work of separation 1.14 J/m², with a bare work function of 4.56 eV for PtSn and Sb–Pt nearest across (its joined cell's furthest atom, of Pt, moved 0.31 Å)"], "bonding": "shortest distance across 2.68 Å (Sb–Pt, the film's atom first); contacts within 1.17 times their covalent radii and 0.7 Å of both atoms' shortest: Sb–Pt 9.3 per nm² at 2.68–2.92 Å, Er–Pt 9.3 per nm² at 2.90–2.94 Å, Sb–Sn 1.9 per nm² at 3.15 Å, Er–Sn 1.9 per nm² at 3.30 Å", "structure": {"cell_A": [[4.128, 0.0, 0.0], [0.0, 13.063, 0.0], [0.0, 0.0, 35.84]], "symbols": "Sn Pt Sn Pt Sn Pt Sn Pt Sn Pt Sn Pt Sn Pt Sn Pt Sn Pt Sn Pt Sn Pt Sn Pt Sn Pt Sn Pt Sn Pt Sn Pt Er Sb Er Sb Er Sb Er Sb Er Sb Er Sb Er Sb Er Sb Er Sb Er Sb Er Sb Er Sb", "substrate_atoms": 32, "positions_from_the_learned_potential_A": [[2.07, 1.33, 6.96], [0.01, 3.11, 7.27], [2.07, 4.75, 7.4], [4.13, 0.63, 8.59], [0.0, 3.11, 9.91], [2.07, 4.93, 10.18], [2.07, 0.19, 10.38], [2.06, 2.62, 11.64], [2.06, 5.07, 12.88], [2.06, 0.31, 13.12], [0.0, 2.07, 13.4], [4.13, 4.52, 14.57], [2.07, 0.48, 15.83], [0.0, 2.26, 16.14], [2.07, 4.06, 16.28], [0.0, 12.95, 17.53], [0.0, 7.86, 6.96], [2.07, 9.64, 7.27], [0.0, 11.28, 7.4], [2.06, 7.16, 8.59], [2.07, 9.64, 9.91], [0.0, 11.46, 10.18], [0.0, 6.72, 10.38], [-0.0, 9.15, 11.64], [0.0, 11.59, 12.89], [0.0, 6.86, 13.15], [2.07, 8.64, 13.38], [2.06, 11.08, 14.6], [0.0, 6.98, 15.88], [2.06, 8.82, 16.17], [0.0, 10.56, 16.3], [2.07, 6.42, 17.52], [0.0, 11.0, 28.58], [2.07, 0.12, 28.88], [2.07, 0.11, 25.66], [0.01, 11.0, 25.58], [0.0, 11.01, 22.54], [2.06, 0.13, 22.62], [2.06, 0.13, 19.61], [4.12, 11.02, 19.42], [0.0, 6.65, 28.58], [2.07, 8.82, 28.88], [2.07, 8.82, 25.66], [0.01, 6.65, 25.58], [0.0, 6.67, 22.48], [2.06, 8.84, 22.43], [2.06, 8.83, 19.21], [4.13, 6.57, 19.33], [0.0, 2.29, 28.58], [2.07, 4.47, 28.88], [2.07, 4.47, 25.66], [0.01, 2.29, 25.58], [0.0, 2.29, 22.48], [2.06, 4.47, 22.61], [2.06, 4.36, 19.61], [4.12, 2.28, 19.09]], "relaxed_positions_A": [[2.07, 1.33, 6.96], [0.01, 3.11, 7.27], [2.07, 4.75, 7.4], [4.13, 0.63, 8.59], [0.0, 3.11, 9.91], [2.07, 4.93, 10.18], [2.07, 0.19, 10.38], [2.06, 2.62, 11.64], [2.06, 5.07, 12.9], [2.06, 0.32, 13.12], [0.0, 2.06, 13.44], [4.13, 4.51, 14.57], [2.06, 0.49, 15.84], [0.0, 2.27, 16.2], [2.06, 4.04, 16.28], [0.0, 12.94, 17.55], [0.0, 7.86, 6.96], [2.07, 9.64, 7.27], [0.0, 11.28, 7.4], [2.06, 7.16, 8.59], [2.07, 9.64, 9.91], [0.0, 11.46, 10.18], [0.0, 6.72, 10.38], [0.0, 9.15, 11.64], [0.0, 11.59, 12.89], [0.0, 6.87, 13.16], [2.06, 8.65, 13.38], [2.06, 11.08, 14.59], [0.0, 7.03, 15.88], [2.06, 8.84, 16.2], [0.0, 10.56, 16.3], [2.06, 6.41, 17.52], [-0.0, 11.01, 28.51], [2.06, 0.12, 28.81], [2.07, 0.12, 25.59], [0.0, 11.01, 25.5], [0.0, 11.0, 22.5], [2.06, 0.12, 22.55], [2.06, 0.14, 19.57], [4.13, 11.01, 19.42], [-0.0, 6.66, 28.51], [2.06, 8.83, 28.81], [2.07, 8.83, 25.59], [0.0, 6.66, 25.5], [0.0, 6.67, 22.44], [2.06, 8.84, 22.37], [2.06, 8.84, 19.14], [4.13, 6.56, 19.32], [-0.0, 2.3, 28.51], [2.06, 4.48, 28.81], [2.07, 4.48, 25.59], [0.0, 2.3, 25.5], [0.0, 2.29, 22.47], [2.06, 4.47, 22.54], [2.06, 4.36, 19.57], [4.13, 2.28, 19.12]], "largest_force_eV_per_A": 0.023}, "notes_on_the_results": {"warnings": ["ErSb has few states at its Fermi level, which its faces, strain or doping can therefore move, and it's calculated without spin–orbit coupling."]}, "run_times": ["structure search with the learned potential PET-MAD and D3 (56 atoms): 130 s on 16 vCPUs (AMD EPYC).", "r²SCAN+rVV10 relaxation of a slab in our DFT code, 5 runs (24 to 56 atoms): 44 to 151 s each on 16 vCPUs (Intel Xeon).", "r²SCAN+rVV10 single point of a slab in our DFT code, 2 runs (56 atoms): 198 to 262 s each on 60 vCPUs (AMD EPYC, Intel Xeon).", "r²SCAN+rVV10 single point of a slab in our DFT code, 3 runs (24 to 32 atoms): 79 to 138 s each on 16 vCPUs (Intel Xeon)."]}